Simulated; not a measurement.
{"formula": "In2AsP", "space_group": "R3m", "property": "Seebeck coefficient against doping and temperature", "of": {"carriers": "electrons"}, "method": {"name": "Boltzmann equation at a constant relaxation time, on r²SCAN's bands with spin–orbit coupling and without rVV10", "program": "The DFT code and BoltzTraP2 26.3.1", "known_error": "In our tests on 18 doped crystals with gaps under 1 eV in r²SCAN, it missed 76 measured coefficients by 24 μV/K in the median, and nine in ten by under 100."}, "notes": ["BoltzTraP2 interpolated the bands from 191 k-points that symmetry leaves distinct, and misses further points near the edges by about 1 meV.", "Each mass is that of one parabolic band with as many electrons and the same conductivity or Seebeck coefficient. Those are of the electrons alone, and count the undoped crystal's own among them.", "The values without an axis are for grains of all orientations side by side.", "While one sign of carrier conducts, the coefficient depends on how the relaxation time changes with energy, and not on its length. The second set of values has scattering in proportion to the density of states, which in doped crystals missed measurements by more, nearly always falling short, and sometimes had the wrong sign.", "The highest power factor is sought among the dopings of 10¹⁷ to 10²¹ per cm³ that give the coefficient the carriers' own sign, and leave the Fermi level within 0.5 eV of the gap.", "Doping only moves the Fermi level in the static crystal's bands, which is crude at 10²¹ per cm³. Phonon drag and polarons are left out, and whether the crystal can be so doped or so heated isn't calculated."], "caution": "Some of these results are doubtful; see the notes after them.", "values": {"net_doping_per_cm3": [1e+18, 1e+19, 1e+20, 1e+21], "seebeck_coefficient_microvolt_per_K": {"300 K": [-126, -41, null, null], "600 K": [-209, -81, null, null], "900 K": [-226, -120, null, null]}, "seebeck_coefficient_with_scattering_by_density_of_states_microvolt_per_K": {"300 K": [-73, -7, null, null], "600 K": [-140, -21, null, null], "900 K": [-173, -43, null, null]}, "seebeck_coefficient_by_axis_microvolt_per_K": {"a": {"300 K": [-125, -41, null, null], "600 K": [-209, -81, null, null], "900 K": [-222, -120, null, null]}, "c": {"300 K": [-126, -41, null, null], "600 K": [-210, -81, null, null], "900 K": [-234, -119, null, null]}}, "conductivity_over_relaxation_time_1e18_per_ohm_m_s": {"300 K": [0.49, 3.2, null, null], "600 K": [0.43, 3.0, null, null], "900 K": [0.47, 2.8, null, null]}, "conductivity_over_relaxation_time_by_axis_1e18_per_ohm_m_s": {"a": {"300 K": [0.5, 3.2, null, null], "600 K": [0.43, 3.1, null, null], "900 K": [0.48, 2.9, null, null]}, "c": {"300 K": [0.47, 3.1, null, null], "600 K": [0.41, 2.9, null, null], "900 K": [0.44, 2.7, null, null]}}, "undoped_seebeck_coefficient_microvolt_per_K": {"300 K": -610, "600 K": -304, "900 K": -195}, "undoped_seebeck_coefficient_with_scattering_by_density_of_states_microvolt_per_K": {"300 K": -758, "600 K": -362, "900 K": -230}, "undoped_seebeck_coefficient_by_axis_microvolt_per_K": {"a": {"300 K": -559, "600 K": -282, "900 K": -180}, "c": {"300 K": -734, "600 K": -354, "900 K": -228}}, "undoped_conductivity_over_relaxation_time_1e18_per_ohm_m_s": {"300 K": 0.00012, "600 K": 0.031, "900 K": 0.25}, "undoped_conductivity_over_relaxation_time_by_axis_1e18_per_ohm_m_s": {"a": {"300 K": 0.00012, "600 K": 0.033, "900 K": 0.26}, "c": {"300 K": 0.0001, "600 K": 0.028, "900 K": 0.23}}, "undoped_carriers_of_each_sign_per_cm3": {"300 K": 190000000000000.0, "600 K": 6.1e+16, "900 K": 6e+17}, "fermi_level_above_the_conduction_band_bottom_eV": {"300 K": [0.07, 0.26, null, null], "600 K": [0.03, 0.25, null, null], "900 K": [-0.01, 0.22, null, null]}, "conductivity_mass_in_electron_masses": {"300 K": [0.057, 0.089, null, null], "600 K": [0.066, 0.093, null, null], "900 K": [0.078, 0.1, null, null]}, "seebeck_mass_in_electron_masses": {"300 K": [0.048, 0.064, null, null], "600 K": [0.052, 0.066, null, null], "900 K": [0.059, 0.07, null, null]}, "highest_power_factor_over_relaxation_time_1e10_W_per_m_K2_s": {"300 K": 0.77, "600 K": 2.2, "900 K": 4.0}, "doping_at_that_power_factor_per_cm3": {"300 K": 9e+17, "600 K": 4e+18, "900 K": 1e+19}, "seebeck_coefficient_at_that_power_factor_microvolt_per_K": {"300 K": -132, "600 K": -128, "900 K": -118}, "gap_of_these_bands_eV": 0.46}, "structure": {"cell": {"a": 4.23, "c": 20.728}, "sites": [["In", "3a", 0, 0, 0], ["In", "3a", 0, 0, 0.4955], ["As", "3a", 0, 0, 0.6224], ["P", "3a", 0, 0, 0.1231]], "relaxed_in": "r²SCAN+rVV10", "starting_structure": "a calculated one from the Alexandria database"}, "ground_state": {"method": "r²SCAN+rVV10", "program": "dft", "energy_above_hull_meV_per_atom": 6, "magnetic_order": "none"}, "notes_on_the_results": {"notes": ["The undoped crystal's own electrons and holes change the coefficient by 10 μV/K or more up to 10¹⁸ per cm³ at 900 K, and the second set's often at heavier doping and lower temperature too. Those values hang on the gap, and on giving electrons and holes the same relaxation time. r²SCAN usually makes a gap too narrow. HSE06 gives these bands a gap of 0.74 eV.", "The bands have a gap of 0.46 eV, against a gap of 0.54 eV without spin–orbit coupling.", "Within 0.3 eV of their bottom, the conduction bands have minima at Γ (one valley).", "The undoped values hang on the gap, and the coefficient above all on the assumption that electrons and holes have the same relaxation time. At 300 and 600 K they hold only for a perfect crystal, since a real one's defects can outnumber so few carriers.", "A null Seebeck coefficient at one doping is where the Fermi level would lie over 0.5 eV beyond the gap, which wasn't calculated.", "The remaining notes are on the crystal's structure and ground state.", "At its size, the gap in r²SCAN+rVV10 is typically 20 to 40% too narrow, by our tests, and can be under half the real one."]}, "run_times": {"this_property": ["r²SCAN single point, 2 runs (4 atoms): 6 s (108 k-points) and 7 s (392 k-points) on 4 vCPUs (AMD EPYC).", "r²SCAN single point with band energies, 4 runs (4 atoms, 242 k-points): from 6 s (bands at 19 k-points) to 13 s (bands at 150 k-points) on 4 vCPUs (AMD EPYC), summing to 31 s.", "r²SCAN+SOC single point with band energies, 2 runs (4 atoms, 196 k-points): 14 s (bands at 18 k-points) and 19 s (bands at 48 k-points) on 4 vCPUs (AMD EPYC).", "r²SCAN+SOC single point with band energies, 2 runs (4 atoms, 196 k-points): 6 s (bands at 68 k-points) and 7 s (bands at 85 k-points) on 16 vCPUs (AMD EPYC).", "BoltzTraP2, band interpolation and Boltzmann transport (4 atoms, 12 bands, 191 irreducible k-points): 23 s on 4 vCPUs (AMD EPYC).", "BoltzTraP2, band interpolation and search for valleys (4 atoms, 12 bands, 191 irreducible k-points): 22 s on 4 vCPUs (AMD EPYC).", "Together these used 12 vCPU-minutes."]}}